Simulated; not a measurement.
{"formula": "Mg3Ga2S6", "space_group": "R3", "property": "Seebeck coefficient against doping and temperature", "of": {"carriers": "holes"}, "method": {"name": "Boltzmann equation at a constant relaxation time, on HSE06's bands with spin–orbit coupling, as our own script fitted them to its levels and r²SCAN's", "program": "The DFT code and BoltzTraP2 26.3.1", "known_error": "In our only tests with gaps over 1 eV in r²SCAN, on three oxides and TiCoSb, whose gaps reach 2.2 eV, it fell short of all 14 measured coefficients, typically by a third."}, "notes": ["BoltzTraP2 interpolated the bands from 119 k-points that symmetry leaves distinct, and misses further points near the edges by about 1 meV.", "Each mass is that of one parabolic band with as many holes and the same conductivity or Seebeck coefficient.", "The values without an axis are for grains of all orientations side by side.", "While one sign of carrier conducts, the coefficient depends on how the relaxation time changes with energy, and not on its length. The second set of values has scattering in proportion to the density of states, which in doped crystals missed measurements by more, nearly always falling short, and sometimes had the wrong sign.", "The highest power factor is sought among the dopings of 10¹⁷ to 10²¹ per cm³ that give the coefficient the carriers' own sign, and leave the Fermi level within 0.5 eV of the gap.", "Doping only moves the Fermi level in the static crystal's bands, which is crude at 10²¹ per cm³. Phonon drag and polarons are left out, and whether the crystal can be so doped or so heated isn't calculated.", "The remaining notes are on the crystal's structure and ground state.", "The gap in r²SCAN is typically 20 to 30% too narrow, by our tests."], "structure": {"cell": {"a": 6.847, "c": 18.776}, "sites": [["Mg", "9b", 0.0048, 0.3163, 0], ["Ga", "3a", 0, 0, 0.1697], ["Ga", "3a", 0, 0, 0.5062], ["S", "3a", 0, 0, 0.2916], ["S", "3a", 0, 0, 0.6289], ["S", "3a", 0, 0, 0.9505], ["S", "9b", 0.0366, 0.3352, 0.1314]], "relaxed_in": "r²SCAN", "starting_structure": "a calculated one, made by putting other elements into a structure from the Materials Project or the Crystallography Open Database and relaxing it with the learned potential PET-OMat"}, "values": {"net_doping_per_cm3": [1e+18, 1e+19, 1e+20, 1e+21], "seebeck_coefficient_microvolt_per_K": {"300 K": [656, 457, 260, 80], "600 K": [717, 518, 320, 125], "900 K": [744, 546, 348, 147]}, "seebeck_coefficient_with_scattering_by_density_of_states_microvolt_per_K": {"300 K": [636, 437, 240, 54], "600 K": [693, 494, 296, 103], "900 K": [727, 528, 330, 134]}, "seebeck_coefficient_by_axis_microvolt_per_K": {"a": {"300 K": [684, 486, 287, 94], "600 K": [734, 536, 337, 134], "900 K": [755, 557, 358, 154]}, "c": {"300 K": [647, 448, 251, 74], "600 K": [710, 511, 313, 121], "900 K": [740, 541, 343, 144]}}, "conductivity_over_relaxation_time_1e18_per_ohm_m_s": {"300 K": [0.014, 0.14, 1.4, 13], "600 K": [0.012, 0.12, 1.2, 11], "900 K": [0.01, 0.1, 1.0, 9.1]}, "conductivity_over_relaxation_time_by_axis_1e18_per_ohm_m_s": {"a": {"300 K": [0.005, 0.05, 0.52, 5.9], "600 K": [0.0053, 0.053, 0.53, 5.1], "900 K": [0.0047, 0.047, 0.47, 4.4]}, "c": {"300 K": [0.033, 0.32, 3.2, 26], "600 K": [0.026, 0.26, 2.6, 22], "900 K": [0.022, 0.21, 2.1, 18]}}, "fermi_level_below_the_valence_band_top_eV": {"300 K": [-0.14, -0.08, -0.02, 0.08], "600 K": [-0.33, -0.21, -0.09, 0.06], "900 K": [-0.54, -0.36, -0.18, 0.03]}, "conductivity_mass_in_electron_masses": {"300 K": [2.0, 2.0, 2.0, 2.2], "600 K": [2.3, 2.3, 2.3, 2.6], "900 K": [2.7, 2.7, 2.8, 3.1]}, "seebeck_mass_in_electron_masses": {"300 K": [3.5, 3.5, 3.4, 2.8], "600 K": [2.8, 2.8, 2.8, 2.4], "900 K": [2.3, 2.3, 2.3, 2.0]}, "highest_power_factor_over_relaxation_time_1e10_W_per_m_K2_s": {"300 K": 12, "600 K": 19, "900 K": 21}, "doping_at_that_power_factor_per_cm3": {"300 K": 3e+20, "600 K": 5e+20, "900 K": 6e+20}, "seebeck_coefficient_at_that_power_factor_microvolt_per_K": {"300 K": 167, "600 K": 183, "900 K": 191}, "gap_of_these_bands_eV": 3.21}, "ground_state": {"method": "r²SCAN", "program": "dft", "energy_above_hull_meV_per_atom": 54, "magnetic_order": "none"}, "notes_on_the_results": {"notes": ["The bands are r²SCAN's, corrected by a fit to HSE06's own levels at 45 k-points. Near the edges the fit misses a point that is left out of it by about 2 meV, on average.", "The bands have a gap of 3.21 eV, against a gap of 2.57 eV in r²SCAN with spin–orbit coupling.", "Within 0.3 eV of their top, the valence bands have maxima at Γ (one valley)."]}, "run_times": {"this_property": ["r²SCAN+SOC single point with band energies, 4 runs (11 atoms, 50 k-points): from 6 s (bands at 4 k-points) to 22 s (bands at 97 k-points) on 16 vCPUs, summing to 52 s.", "Gaussian-process model of a hybrid's correction to the bands, 3 runs: 2 s each on 4 vCPUs (AMD EPYC), summing to 6 s.", "HSE06+SOC single point with band energies, 2 runs (11 atoms, 16 k-points, light settings): 2.3 min (bands at 18 k-points) and 8.1 min (bands at 23 k-points) on 16 vCPUs.", "BoltzTraP2, band interpolation and Boltzmann transport (11 atoms, 14 bands, 119 irreducible k-points): 7 s on 4 vCPUs (AMD EPYC).", "BoltzTraP2, band interpolation and search for valleys (11 atoms, 14 bands, 119 irreducible k-points): 3 s on 4 vCPUs (AMD EPYC).", "Together these used 3.0 vCPU-hours."]}}